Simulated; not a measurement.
{"property": "capture of carriers at a defect's level", "host": "Hf₀.₅Zr₀.₅O₂ in hafnia's polar orthorhombic form, with Hf and Zr in alternate (001) planes", "formula": "HfZrO4", "space_group": "Pc", "defect": "Sr on a site of Hf next to an interstitial H", "symbol": "Sr_Hf–H_i", "level": "(+2/+1)", "series": ["Capture at the levels of Sr_Hf–H_i in Hf₀.₅Zr₀.₅O₂ in hafnia's polar orthorhombic form, with Hf and Zr in alternate (001) planes", "Capture at the (+2/+1) level of Sr_Hf in Hf₀.₅Zr₀.₅O₂ in hafnia's polar orthorhombic form, with Hf and Zr in alternate (001) planes, alone and with a neighbouring defect", "Capture at the (+2/+1) level of H_i in Hf₀.₅Zr₀.₅O₂ in hafnia's polar orthorhombic form, with Hf and Zr in alternate (001) planes, alone and with a neighbouring defect"], "method": "Every value is calculated by DFT, and not measured, in our plane-wave PAW DFT code. Each is under its method's name: the screened hybrid HSE06; DD-r²SCAN, which is r²SCAN with a share of 1/ε∞ = 0.205 of unscreened exact exchange; the middle-range hybrid HISS; or plain r²SCAN, whose gap is too narrow. The cell has 144 sites, on r²SCAN's lattice, with one mean-value k-point and smooth cutoffs centred on 510 eV (HSE06 and HISS) and 540 eV (DD-r²SCAN and r²SCAN). Each charge's start came from a search of many sites, shapes and spins in r²SCAN and HSE06, on an earlier build. HSE06 relaxed those starts. To find two states that a downhill path joins, one charge's structure is then given the other charge and relaxed. Each method relaxed both states at those spins, and followed each along the line through the minima, with closed shells kept unpolarised. Lower electronic states were searched for at both minima's structures, and not at the other points. The points take a looser SCF tolerance than the default, which moved a test's energy by under 0.2 meV. Where the carrier leaves its orbital on the defect, the difference of the two curves is extended as a straight line. Levels have Kumagai and Oba's correction (Phys. Rev. B 89, 195205), and count from that method's own band edges. The ions beyond the cell are added, as a second vibration that a point charge displaces, to the relaxation energies, Huang–Rhys factors, light, barriers and cross-sections. Cross-sections follow Alkauskas, Yan and Van de Walle (Phys. Rev. B 90, 075202), on each method's anharmonic curves. All take HSE06's electron–phonon coupling with the bands within 26 meV of the edge, uncorrected for the cell's charge, and a point charge's Sommerfeld factor at HSE06's harmonic mean mass. That analysis is by our own code. There is no spin–orbit coupling, dispersion term, vibrational entropy or narrowing of the gap by vibrations.", "lab_check": {"result": "This kind missed most of the marks that were set before it was compared with measurements. Only its levels passed. The figures are HSE06's, mostly for Si, Ge and GaN, and no gate oxide or silicon nitride was checked.", "levels": "Passed in HSE06 and DD-r²SCAN, and missed in the other two. 55 of 57 were found, and missed by 0.13 eV on average (10% of the gap), and by up to 0.67. DD-r²SCAN's missed by 0.13, HISS's by 0.18 and r²SCAN's by 0.28. Differences within a host missed by 0.14 eV, which is 90% of their mean size, though those over 0.2 eV had the right sign in 93% of pairs. The only three in oxides (Ga₂O₃ and ZnO) were all about 0.4 eV too shallow (34 to 71% of their depth). HSE06's gaps of GaN and AlN are 8% too narrow, and the other hybrids' 5 to 16% too wide. Oxides' gaps may be further off.", "relaxation_energies": "Missed. 20 were too large by 0.17 eV on average (53% of the measured mean), as an offset and not a factor, and the other hybrids' were larger still. In GaN about 0.07 eV of that comes from how the measured ones are defined. Changes within a host were good to 28%, and those over 0.1 eV had the right sign in 96% of pairs. Ten phonon energies were 37% too low, largely as they leave out the ions beyond the cell.", "light": "Missed. All 16 energies were too low, by 0.45 eV on average (17%; DD-r²SCAN's missed by 12% and HISS's by 11%) and by up to 1.3 in ZnO, though changes over 0.2 eV within a host all had the right sign. Ten widths in GaN were within 11% on average, but their order was unreliable.", "cross_sections": "Missed badly. 30 of 44 got a value. The 16 that release under three times their relaxation energy were off by a median factor of 10, and by up to 10⁵. The other 14 were off by a median factor of about 6,000, and by up to 10¹⁰ or more, nearly all too low, as were all 7 at attractive centres.", "barriers": "Missed. The cross-sections' own had a value for only 11, which missed by 0.02 eV on average, or as much as their size. Of the 16 classical barriers on the curves, 8 were under 0.1 eV, and the rest were 0.12 to 2.3 eV. So a high barrier or a small cross-section here doesn't show that the real capture is slow."}, "known_error": "A random sample, of 69 levels of 25 defects, was repeated in HSE06 in a cell about twice as large, at one k-point. In gaps over 2 eV the levels moved by 0.3% of the gap on average, the relaxation energies by 1.5% of their mean and the barriers by 5% of theirs. In narrower gaps those were 1.3%, 7% and 27%, the last mostly in a few cases. Cross-sections typically moved under twofold, but at worst by over 10⁵ (in Ge). By the later, fuller set of those repeats, about one in nine distances between the minima, and one in seven Huang–Rhys factors, moved by 10% or more. Searching 26 crossings in all coordinates changed their barriers by about 20% of their mean, and lowered 5 by over 0.1 eV. In a small cell, VASP's HSE06 repeated 172 sums of the two relaxation energies to 0.3% of their mean in the wider gaps, and to 0.5% in the narrower. In one more it ended in another electronic state, and was 55% higher. A barrier that rests on an extended curve is rough. Searching 61 defects again, with three times the random moves, found a lower state at 7 of their 183 stable charges (4%).", "definitions": "Q is the mass-weighted distance along the straight line from the higher charge's minimum (x = 0) to the lower's (x = 1). A charge's relaxation energy is its energy at the other's structure above its own minimum. Its phonon energy is from the cell's curvature along Q about that minimum, and its Huang–Rhys factor counts the phonons in its relaxation. A barrier on the curves is the least classical energy at which the two states meet, with the carrier at its band's edge. Tunnelling or a crossing off the line can make a real activation energy far lower, and a repulsive centre's field adds to it. Marcus's is (released − λ)²/4λ, for the mean relaxation energy λ, where the two are within twofold. A capture is inverted if it releases more than the final charge's relaxation energy. Light's energies are vertical ones, between the level and that band's edge. They're given where they lie in the gap and both charges keep the carrier on the defect, and don't show that it glows. A width is at half height, for a Gaussian. It takes one vibration along the line for all those in the cell, and so is narrower than they would give wherever soft and stiff ones both take part. A cross-section is for direct capture by many phonons alone, into one final structure, and is the coefficient over √(3kT/m), with the density-of-states mass. It leaves out capture through excited or hydrogen-like states, other vibrations, Auger capture and light, so a real one can be far larger. The carrier is taken to be in its band, though many oxides trap holes by themselves. A host's atom between the sites, with an empty site beside it, has sometimes just swung aside by about 1 Å, with its bonds whole. A small v is a vacancy.", "notes_with_values_in_HSE06_unless_they_name_another_method": ["In this host HSE06 traps a hole with no defect, about 0.35 eV from its band's edge. So a defect binds one only by as much as its level is deeper than that.", "Some of these results are doubtful; see the notes after them."], "band_gap_eV": {"HSE06": 5.62, "DD-r²SCAN": 6.33, "HISS": 6.49, "r²SCAN": 4.47}, "level_above_valence_band_eV": {"HSE06": 0.62, "DD-r²SCAN": 0.99, "HISS": 1.04, "r²SCAN": 0.03}, "distance_between_the_minima_u½Å": {"HSE06": 3.46, "DD-r²SCAN": 3.5, "HISS": 3.59, "r²SCAN": 3.14}, "longest_move_of_an_atom_Å": {"HSE06": 0.29, "DD-r²SCAN": 0.28, "HISS": 0.24, "r²SCAN": 0.25}, "part_of_each_relaxation_energy_from_ions_beyond_the_cell_eV": 0.29, "states": [{"charge": 2, "net_spin_μB": 1, "structure_in_HSE06": "One Sr lies on a 7-fold site of Hf, with 9 O at 2.39 to 3.11 Å and 1 H at 2.41 Å. One H lies between the sites, with 1 O at 0.97 Å. Those two atoms are 2.41 Å apart. Of the host's other atoms, these have drawn together: O–O from 2.54 to 1.45 Å and Hf–O from 3.28 to 2.30 Å.", "relaxation_is_a_rough_one_from_an_extended_curve_in": "HSE06, DD-r²SCAN and r²SCAN", "relaxation_energy_eV": {"HSE06": 1.15, "DD-r²SCAN": 1.23, "HISS": 1.34, "r²SCAN": 1.1}, "phonon_energy_meV": {"HSE06": 27, "DD-r²SCAN": 27, "HISS": 27, "r²SCAN": 24}, "Huang_Rhys_factor": {"HSE06": 35.0, "DD-r²SCAN": 38.0, "HISS": 42.0, "r²SCAN": 37.0}}, {"charge": 1, "net_spin_μB": 0, "structure_in_HSE06": "One Sr lies 0.30 Å from a 7-fold site of Hf, with 8 O at 2.33 to 3.00 Å and 1 H at 2.42 Å. One H lies between the sites, with 1 O at 0.97 Å. Those two atoms are 2.42 Å apart. Of the host's other atoms, these have drawn together: O–O from 2.54 to 1.45 Å and Hf–O from 3.28 to 2.30 Å.", "relaxation_energy_eV": {"HSE06": 1.53, "DD-r²SCAN": 1.53, "HISS": 1.53, "r²SCAN": 1.25}, "phonon_energy_meV": {"HSE06": 28, "DD-r²SCAN": 28, "HISS": 29, "r²SCAN": 28}, "Huang_Rhys_factor": {"HSE06": 47.0, "DD-r²SCAN": 47.0, "HISS": 47.0, "r²SCAN": 38.0}}], "electron_capture": {"reaction": "Sr_Hf–H_i(+2) + e⁻ → Sr_Hf–H_i(+1)", "centre": "attractive", "energy_released_eV": {"HSE06": 5.0, "DD-r²SCAN": 5.34, "HISS": 5.45, "r²SCAN": 4.44}, "barrier_rests_on_an_extended_curve_in": "DD-r²SCAN and r²SCAN", "Marcus's_barrier_eV": {"HSE06": "over 2.5", "DD-r²SCAN": "over 2.5", "HISS": "over 2.5", "r²SCAN": 2.26}, "emitted_light_eV": {"HSE06": 3.47, "DD-r²SCAN": 3.82, "HISS": 3.92, "r²SCAN": 3.19}, "its_width_at_0_K_eV": {"HSE06": 0.61, "DD-r²SCAN": 0.6, "HISS": 0.58, "r²SCAN": 0.57}, "doubts_on_the_cross_section": "In HSE06 the capture releases over three times its relaxation energy, where one vibration gives far too little, and other routes usually take over. An attractive centre often captures much faster through its hydrogen-like states.", "direct_multiphonon_cross_section_at_300_K_cm²": {"HSE06": "under 1e-24", "DD-r²SCAN": "under 1e-24", "HISS": "under 1e-24", "r²SCAN": "under 1e-24"}, "in_HSE06": {"coupling_eV_per_u½Å": 0.0089, "coupling_taken_at": "Sr_Hf–H_i(+2)", "Sommerfeld_factor_at_300_K": 18.0}}, "hole_capture": {"reaction": "Sr_Hf–H_i(+1) + h⁺ → Sr_Hf–H_i(+2)", "centre": "repulsive", "energy_released_eV": {"HSE06": 0.62, "DD-r²SCAN": 0.99, "HISS": 1.04, "r²SCAN": 0.03}, "barrier_rests_on_an_extended_curve_in": "HSE06, DD-r²SCAN and r²SCAN", "barrier_on_the_curves_eV": {"HSE06": 0.07, "DD-r²SCAN": 0.01, "HISS": 0.02}, "Marcus's_barrier_eV": {"HSE06": 0.1, "DD-r²SCAN": 0.03, "HISS": 0.03, "r²SCAN": 0.28}, "absorbed_light_that_frees_the_carrier_eV": {"HSE06": 2.15, "DD-r²SCAN": 2.51, "HISS": 2.57, "r²SCAN": 1.28}, "direct_multiphonon_cross_section_at_300_K_cm²": {"HSE06": 6.6e-17, "DD-r²SCAN": 5.8e-16, "HISS": 4.7e-16, "r²SCAN": 2.2e-20}, "its_range_among_the_hybrids_in_decades": 0.9, "in_HSE06": {"coupling_eV_per_u½Å": 0.04, "coupling_taken_at": "Sr_Hf–H_i(+2)", "Sommerfeld_factor_at_300_K": 0.016, "coefficient_at_300_K_cm³_per_s": 4.9e-10, "cross_section_cm²": {"150 K": 8.6e-18, "450 K": 1.7e-16}, "its_activation_energy_near_300_K_eV": 0.07}}, "agreement_between_methods": {"the_level_lies": {"in the gap's lower half": "HSE06, DD-r²SCAN, HISS and r²SCAN"}, "the_lower_barrier_on_the_curves_is": {"the hole's": "HSE06, DD-r²SCAN, HISS and r²SCAN"}, "the_electron's_capture_is": {"inverted": "HSE06, DD-r²SCAN, HISS and r²SCAN"}, "the_hole's_capture_is": {"not inverted": "HSE06, DD-r²SCAN, HISS and r²SCAN"}, "range_of_λ_among_the_hybrids_as_percent_of_its_mean": 7}, "atoms_in_HSE06": {"orbital_that_takes_the_carrier": "By Löwdin's projections at x = 0.5 and one k-point, which can make like atoms differ, it has 47% on O12 (mostly p) and 32% on O6 (mostly p), and 12% on the half of the atoms that is furthest from the defect.", "bonds_and_near_distances_that_change_most_Å_from_+2_to_+1": ["O6–O12 2.27 → 2.67", "O11–Sr1 3.115 → 3.282", "Zr3–O12 2.281 → 2.149", "O6–Sr1 2.452 → 2.329", "O13–Hf1 2.139 → 2.237", "O12–Hf2 2.136 → 2.043", "O3–Sr1 3.091 → 3.001"], "columns": "atom | place at x = 0, in Å from the defect's middle | move to x = 1, in Å | moments at x = 0 and 1, in μB | Bader charges likewise", "nearest_atoms": ["Sr1 | 0.09 -0.11 -1.20 | -0.08 0.00 0.04 | 0.02 0.00 | 1.62 1.62", "H1 | -0.09 0.11 1.20 | 0.00 -0.01 0.05 | 0.00 0.00 | 0.57 0.57", "O1 | 0.67 0.70 1.07 | 0.00 -0.01 0.03 | 0.00 0.00 | -1.31 -1.31", "O2 | -1.29 -1.35 0.31 | -0.02 -0.02 0.03 | 0.00 0.00 | -1.38 -1.38", "O3 | -1.81 1.29 0.81 | 0.01 -0.01 -0.02 | 0.00 0.00 | -1.38 -1.38", "O4 | -1.52 -1.42 -2.40 | -0.02 -0.02 0.00 | 0.00 0.00 | -1.37 -1.38", "O5 | 1.37 -1.77 -2.38 | -0.04 -0.01 0.02 | 0.00 0.00 | -1.38 -1.38", "O6 | 2.28 0.78 -1.83 | -0.28 0.05 -0.08 | 0.39 0.00 | -1.13 -1.37", "Zr1 | -0.24 2.56 1.60 | 0.01 0.00 -0.01 | 0.00 0.00 | 2.74 2.73", "O7 | -1.40 -1.28 2.82 | 0.00 0.01 0.01 | 0.00 0.00 | -1.38 -1.39", "O8 | 1.46 -1.67 0.31 | -0.01 -0.01 0.01 | 0.00 0.00 | -1.37 -1.37", "O9 | -0.73 1.40 3.37 | 0.01 0.01 0.00 | 0.00 0.00 | -1.37 -1.38", "O10 | -1.06 2.20 -1.83 | 0.00 0.01 0.00 | 0.00 0.00 | -0.75 -0.75", "Zr2 | 2.53 -0.35 1.56 | 0.00 -0.01 0.00 | 0.00 0.00 | 2.74 2.74", "O11 | 0.70 0.64 -4.16 | -0.02 0.03 -0.12 | 0.01 0.00 | -1.37 -1.36", "Hf1 | 2.81 2.52 -0.99 | 0.02 -0.13 -0.07 | -0.01 0.00 | 2.76 2.76", "O12 | 4.48 1.33 -1.73 | 0.12 0.08 0.01 | 0.52 0.00 | -1.04 -1.38", "Hf2 | 5.48 -0.41 -1.01 | -0.03 0.10 -0.02 | 0.00 0.00 | 2.79 2.78", "O13 | 4.05 3.76 0.24 | -0.01 -0.01 0.00 | 0.00 0.00 | -1.39 -1.39", "Zr3 | 5.12 2.41 -3.64 | 0.01 -0.03 0.07 | 0.00 0.00 | 2.74 2.75", "O14 | 7.12 0.69 -1.77 | 0.08 -0.01 0.00 | 0.03 0.00 | -1.37 -1.38"]}, "curves_in_HSE06": {"columns": "x | Q in u½Å | the cell's energy in eV above its own minimum, of Sr_Hf–H_i(+2) | of Sr_Hf–H_i(+1). Brackets mark a point that the curve leaves out, as one charge's electrons are changing their state there or before it, and a dash one that wasn't obtained.", "points": ["-1.38 | -4.77 | 2.632 | (7.824)", "-1.05 | -3.64 | 1.428 | 5.796", "-0.72 | -2.49 | 0.624 | 3.948", "-0.38 | -1.31 | 0.162 | 2.451", "0.00 | 0.00 | 0.000 | 1.244", "0.25 | 0.87 | 0.063 | 0.685", "0.50 | 1.73 | 0.237 | 0.298", "0.75 | 2.60 | 0.498 | 0.073", "1.00 | 3.46 | (0.773) | 0.000", "1.34 | 4.65 | (0.899) | 0.134", "1.73 | 5.99 | – | 0.594", "2.13 | 7.37 | – | 1.397", "2.55 | 8.81 | – | 2.600"]}, "host_crystal": {"primitive_cell_Å": ["0.0000 5.0511 0.0000", "-0.0077 0.0000 5.0781", "5.2654 0.0000 -0.0080"], "supercell_matrix": [[-2, 1, -1], [1, -2, -1], [-1, -2, 1]], "nearest_image_Å": 12.5, "means_over_directions_in_r²SCAN": {"optical_permittivity": 4.88, "static_permittivity": 23.6, "mean_longitudinal_optical_phonon_meV": 83}, "masses_of_one_band_and_valley_in_HSE06": {"electron": {"density_of_states": 1.8, "harmonic_mean": 1.8}, "hole": {"density_of_states": 2.5, "harmonic_mean": 1.7}}}, "notes_on_the_results": {"notes_with_values_in_HSE06_unless_they_name_another_method": ["With no defect, this host traps two holes in HSE06 as an O–O bond, and this level is little deeper than that, if at all. "]}, "run_times": ["HSE06 relaxation and search for lower electronic states in our DFT code, 3 runs (145 atoms): 31 to 40 s each on one H100.", "HSE06 in our DFT code: both charges' relaxations, the points of both curves, and the searches for lower electronic states (145 atoms): 221 s on one H100.", "HSE06 relaxation of the perfect supercell, and band edges in the primitive cell, in our DFT code (144 atoms): 24 s on one H200.", "HSE06 electron–phonon couplings with the band edges in our DFT code (145 atoms): 104 s on one H100.", "DD-r²SCAN in our DFT code: both charges' relaxations, the points of both curves, and the searches for lower electronic states (145 atoms): 288 s on one H100.", "DD-r²SCAN relaxation of the perfect supercell, and band edges in the primitive cell, in our DFT code (144 atoms): 24 s on one H200.", "HISS in our DFT code: both charges' relaxations, the points of both curves, and the searches for lower electronic states (145 atoms): 388 s on one H100.", "HISS relaxation of the perfect supercell, and band edges in the primitive cell, in our DFT code (144 atoms): 34 s on one H200.", "r²SCAN in our DFT code: both charges' relaxations, the points of both curves, and the searches for lower electronic states (145 atoms): 1,216 s on 32 vCPUs (AMD EPYC 9755).", "r²SCAN relaxation of the perfect supercell, and band edges in the primitive cell, in our DFT code (144 atoms): 17 s on 32 vCPUs (AMD EPYC)."]}